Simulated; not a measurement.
{"series": "Ru(dmbd)(CO)3* → Ru(CH3C(CH)C(CH2)CH3)(CO)3* + H* (dmbd is 2,3-dimethylbutadiene, C6H10), on the clean faces of conductors", "what_changes": "the face", "about": "These values are gathered from the members' own records, and the series may have further members that aren't given here. A pair of members is compared in the methods that have both. The methods disagree on it if two put it in opposite orders, each by more than any stated margin, and it's otherwise too close to tell if one is within that margin. Signs are counted likewise. A percentage is null where the mean size is within the margin. Agreement between methods doesn't show that they're right.", "quantities": [{"quantity": "the reaction's energy, in eV", "methods_and_checks": ["Plane-wave PAW DFT. rev-vdW-DF2 made the structures and vibrations, from starts that learned potentials proposed, and r²SCAN+rVV10, optB88-vdW and RPBE are single points on those structures. optB88-vdW is close kin to rev-vdW-DF2, so their agreement shows little, and RPBE has no dispersion, so it binds large fragments too weakly. A star marks what is adsorbed. Each fragment is alone in its cell on a clean face, where a film that grows is crowded and rough. Energies are electronic, with no zero-point energy unless they say so. Against 9 binding energies of H, O and small molecules on Ru, Rh and Ir, derived from measurements, the mean absolute error was 0.33 eV (29% of the mean size) in rev-vdW-DF2, 0.49 (43%) in r²SCAN+rVV10, 0.33 (29%) in optB88-vdW and 0.29 (25%) in RPBE. In rev-vdW-DF2, all of them were too strong. RPBE's error is mostly that of NH₃ and two alkanes, which it binds too weakly or not at all. In rev-vdW-DF2, 7 differences between them of over 0.2 eV (0.61 on average) were 25% off, and 100% had the right sign. So rev-vdW-DF2 missed our pass mark (0.2 eV and 25%, with differences under 50% off and 85% right in sign). Trends between faces are barely tested. No measured case had a halogen, a precursor or a large ligand, or was on Mo or a compound. In all 26 whole reactions that were checked against tabulated enthalpies (of metal halides, carbonyls and RuO₄), all four methods put the way from the gaseous precursor to the film too far uphill, by a mean 1.6 to 1.9 eV a molecule (47% to 57% of the mean size). Their spread doesn't show this error, and how it's shared among the steps is unknown."], "members": [{"member": "CsCl-type RuSi(110)", "note": "Ru(dmbd)(CO)3* is taken as it lands from the gas, with no full bond from its Ru to the slab. A form with one may be much lower, and may be the one in which it lands on another face.", "rev-vdW-DF2": -1.01, "r²SCAN+rVV10": -1.04, "optB88-vdW": -0.83, "RPBE": 0.08}, {"member": "Ru(0001)", "note": "Ru(dmbd)(CO)3* has a ligand that touches its Ru only by another atom than the usual C, which is 2.70 Å away.", "rev-vdW-DF2": -0.33, "r²SCAN+rVV10": -0.41, "optB88-vdW": -0.18, "RPBE": -0.36}, {"member": "Ru(10-11)", "rev-vdW-DF2": -0.53, "r²SCAN+rVV10": -0.51, "optB88-vdW": -0.48, "RPBE": -0.52}, {"member": "Ru(10-15)", "rev-vdW-DF2": -0.71, "r²SCAN+rVV10": -0.71, "optB88-vdW": -0.64, "RPBE": -0.88}, {"member": "RuAl(110)", "rev-vdW-DF2": -1.05, "r²SCAN+rVV10": -1.13, "optB88-vdW": -0.98, "RPBE": -1.02}], "agreement": {"margin": 0.05, "all methods but RPBE": {"on_each_member's_sign": {"agree": 5, "disagree": 0}, "on_each_pair's_order": {"agree": 9, "disagree": 0, "too_close_to_tell": 1}}, "all methods": {"on_each_member's_sign": {"agree": 4, "disagree": 1}, "on_each_pair's_order": {"agree": 6, "disagree": 3, "too_close_to_tell": 1}}, "r²SCAN+rVV10 against rev-vdW-DF2": {"on_each_member's_sign": {"agree": 5, "disagree": 0}, "on_each_pair's_order": {"agree": 9, "disagree": 0, "too_close_to_tell": 1}, "mean_difference": -0.034, "mean_absolute_difference_as_percent_of_the_mean_size": 5.8, "mean_absolute_difference_in_changes_between_members_as_percent_of_their_mean_size": 14.6}, "optB88-vdW against rev-vdW-DF2": {"on_each_member's_sign": {"agree": 5, "disagree": 0}, "on_each_pair's_order": {"agree": 9, "disagree": 0, "too_close_to_tell": 1}, "mean_difference": 0.104, "mean_absolute_difference_as_percent_of_the_mean_size": 14.3, "mean_absolute_difference_in_changes_between_members_as_percent_of_their_mean_size": 17.7}, "RPBE against rev-vdW-DF2": {"on_each_member's_sign": {"agree": 4, "disagree": 1}, "on_each_pair's_order": {"agree": 6, "disagree": 3, "too_close_to_tell": 1}, "mean_difference": 0.186, "mean_absolute_difference_as_percent_of_the_mean_size": 36.6, "mean_absolute_difference_in_changes_between_members_as_percent_of_their_mean_size": 134.4}}}, {"quantity": "the barrier, as the rise from the reactants to the highest of them, the top and the products, in eV", "methods_and_checks": ["Plane-wave PAW DFT. rev-vdW-DF2 made the structures and vibrations, from starts that learned potentials proposed, and r²SCAN+rVV10, optB88-vdW and RPBE are single points on those structures. optB88-vdW is close kin to rev-vdW-DF2, so their agreement shows little, and RPBE has no dispersion, so it binds large fragments too weakly. A star marks what is adsorbed. Each fragment is alone in its cell on a clean face, where a film that grows is crowded and rough. Energies are electronic, with no zero-point energy unless they say so. Against 15 barriers of small molecules on Ru, Rh, Ir and NiAl, derived from measurements (three are those of functionals that match molecular beams, one of them RPBE), the mean absolute error was 0.41 eV (46% of the mean size) in rev-vdW-DF2, 0.50 (55%) in r²SCAN+rVV10, 0.35 (39%) in optB88-vdW and 0.16 (18%) in RPBE. On average rev-vdW-DF2 put the 7 from the gas 0.56 eV (77%) too low, the 5 splittings on the surface 0.29 eV (31%) too low and the 3 recombinations 0.28 eV (22%) too high. In rev-vdW-DF2, 29 differences between them of over 0.2 eV (0.87 on average) were 58% off, and 86% had the right sign. So rev-vdW-DF2 missed our pass mark (0.2 eV and 25%, with differences under 50% off and 85% right in sign). RPBE met it. Trends between faces are barely tested. No measured case had a halogen, a precursor or a large ligand, or was on Mo or a silicide. In all 26 whole reactions that were checked against tabulated enthalpies (of metal halides, carbonyls and RuO₄), all four methods put the way from the gaseous precursor to the film too far uphill, by a mean 1.6 to 1.9 eV a molecule (47% to 57% of the mean size). Their spread doesn't show this error, and how it's shared among the steps is unknown."], "members": [{"member": "CsCl-type RuSi(110)", "note": "Ru(dmbd)(CO)3* is taken as it lands from the gas, with no full bond from its Ru to the slab. A form with one may be much lower, and may be the one in which it lands on another face. ", "rev-vdW-DF2": 1.01, "r²SCAN+rVV10": 1.09, "optB88-vdW": 1.11, "RPBE": 1.32}, {"member": "Ru(0001)", "note": "Ru(dmbd)(CO)3* has a ligand that touches its Ru only by another atom than the usual C, which is 2.70 Å away. ", "rev-vdW-DF2": 0.28, "r²SCAN+rVV10": 0.17, "optB88-vdW": 0.41, "RPBE": 0.57}, {"member": "Ru(10-11)", "note": "On PET-MAD the molecule broke as it landed in 15 of 112 tries, so it probably also has a faster way to split than this one.", "rev-vdW-DF2": 0.3, "r²SCAN+rVV10": 0.32, "optB88-vdW": 0.36, "RPBE": 0.31}, {"member": "Ru(10-15)", "note": "On PET-MAD the molecule broke as it landed in 18 of 112 tries, so it probably also has a faster way to split than this one.", "rev-vdW-DF2": 0.59, "r²SCAN+rVV10": 0.62, "optB88-vdW": 0.63, "RPBE": 0.6}, {"member": "RuAl(110)", "rev-vdW-DF2": 0.25, "r²SCAN+rVV10": 0.26, "optB88-vdW": 0.31, "RPBE": 0.31}], "agreement": {"margin": 0.05, "all methods but RPBE": {"on_each_member's_sign": {"agree": 5, "disagree": 0}, "on_each_pair's_order": {"agree": 7, "disagree": 1, "too_close_to_tell": 2}}, "all methods": {"on_each_member's_sign": {"agree": 5, "disagree": 0}, "on_each_pair's_order": {"agree": 6, "disagree": 2, "too_close_to_tell": 2}}, "r²SCAN+rVV10 against rev-vdW-DF2": {"on_each_member's_sign": {"agree": 5, "disagree": 0}, "on_each_pair's_order": {"agree": 7, "disagree": 0, "too_close_to_tell": 3}, "mean_difference": 0.006, "mean_absolute_difference_as_percent_of_the_mean_size": 10.3, "mean_absolute_difference_in_changes_between_members_as_percent_of_their_mean_size": 21.9}, "optB88-vdW against rev-vdW-DF2": {"on_each_member's_sign": {"agree": 5, "disagree": 0}, "on_each_pair's_order": {"agree": 7, "disagree": 0, "too_close_to_tell": 3}, "mean_difference": 0.078, "mean_absolute_difference_as_percent_of_the_mean_size": 16.0, "mean_absolute_difference_in_changes_between_members_as_percent_of_their_mean_size": 12.0}, "RPBE against rev-vdW-DF2": {"on_each_member's_sign": {"agree": 5, "disagree": 0}, "on_each_pair's_order": {"agree": 6, "disagree": 0, "too_close_to_tell": 4}, "mean_difference": 0.136, "mean_absolute_difference_as_percent_of_the_mean_size": 28.0, "mean_absolute_difference_in_changes_between_members_as_percent_of_their_mean_size": 48.1}}}]}